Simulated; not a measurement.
{"formula": "Li2PuSbS4", "space_group": "P2/m", "property": "Bader charges", "method": {"name": "r²SCAN, with Bader's analysis of the density", "program": "our DFT code", "known_error": "In our tests on over 100 crystals, our DFT code's and VASP's mean charges of an element differed by 0.01 e in the median, and by about 0.3 e at most, in perchlorates, where our DFT code's match a calculation with all the electrons."}, "notes": ["Sites are numbered by element in the order of the structure's list, and are given only where an element's atoms differ by 0.05 e or more.", "A Bader charge is not an oxidation state: in a salt it's usually smaller, and in an alloy it also counts how the atoms share the space.", "Our own script averages the atoms' charges, and gives any maximum of the density on a bond between two like atoms of a non-metal or metalloid to those atoms.", "The values leave out spin–orbit coupling.", "The remaining notes are on the crystal's structure and ground state.", "A partly filled 5f shell has several states in r²SCAN, and a calculation can end in one that is up to 0.1 eV per atom above the lowest, with another gap and another ranking of the magnetic orders.", "r²SCAN puts the filled 5f levels of plutonium too high and the empty ones too low, so the real gap may be much wider than r²SCAN's.", "r²SCAN can choose the wrong magnetic order, or give one to a crystal that really has none."], "caution": "The crystal's structure or ground state is in some doubt; see the notes after the results.", "values": {"mean_charges_e": {"Li": 0.91, "Pu": 1.8, "Sb": 1.29, "S": -1.23}, "charges_of_unlike_sites_e": {"S1": -1.27, "S2": -1.19}, "mean_basin_volumes_Å3": {"Li": 4.0, "Pu": 20.0, "Sb": 19.8, "S": 30.1}}, "structure": {"cell": {"a": 6.599, "b": 3.963, "c": 6.878, "beta": 110.62}, "sites": [["Li", "1a", 0, 0, 0], ["Li", "1f", 0, 0.5, 0.5], ["Pu", "1e", 0.5, 0.5, 0], ["Sb", "1g", 0.5, 0, 0.5], ["S", "2m", 0.2462, 0, 0.7438], ["S", "2n", 0.2464, 0.5, 0.25]], "relaxed_in": "r²SCAN", "starting_structure": "a calculated one from the Alexandria database"}, "ground_state": {"method": "r²SCAN", "program": "our DFT code", "energy_above_hull_meV_per_atom": 40, "magnetic_order": "antiferromagnetic"}, "notes_on_the_results": {"notes": ["The remaining notes are on the crystal's structure and ground state.", "The ground state's moments on plutonium are the spins alone, without the orbital moments that spin–orbit coupling brings. The real moments on plutonium, and their order, may be quite different, or they may vanish."]}, "run_times": {"this_property": ["Our DFT code, r²SCAN single point with Bader charges (32 atoms, 96 k-points, spin-polarised): 5.7 min on 16 vCPUs (Intel Xeon)."]}}